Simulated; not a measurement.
{"formula": "Mg2Mn3O8", "space_group": "C2/m", "property": "lattice thermal conductivity", "of": {"temperature_K": 600}, "method": {"name": "the phonons' Boltzmann equation with three-phonon, four-phonon and isotope scattering but none by spins, and wave-like tunnelling between branches, on forces from r²SCAN+U", "program": "The DFT code, phono3py 4.13 and FourPhonon 1.3, with our own scripts for the force constants", "known_error": "In our test of r²SCAN near 300 K on 44 crystals that are bonded in three dimensions, it lay typically 13% above single crystals' measured values and 50% above polycrystals', and one in ten was off by a factor of 2. None of those was a metal or a magnet, or held hydrogen."}, "notes": ["The crystal is taken as perfectly ordered, and any mixing of its elements on one kind of site, as in a solid solution, would usually lower the conductivity, and greatly if their masses differ widely.", "The conductivity is a mean over directions, for the perfect lattice as it is at 0 K, whether or not that survives to this temperature.", "The force constants were fitted to the forces in 54 randomly displaced supercells, with Born charges found by perturbation theory with PBEsol+U, on the crystal as relaxed in that, with a U of 3.9 eV on Mn.", "The strongest bonds set the cubic forces' share, which says little of a loosely held atom.", "The carriers' medians are weighted by the heat that each mode carries, and that of the free path needn't be the product of the other two. These medians follow whichever modes still carry the heat, so more scattering can raise them.", "Branches are counted from the lowest at each wavevector.", "The phonons' mesh has 630 wavevectors, and a listed mode's share of the heat is that of all its equivalent wavevectors together. The modes nearest Γ also stand for the longer waves that the mesh misses, so their shares, and those of the lowest frequencies, depend on the mesh.", "Tunnelling between branches is in the conductivity, and is left out of the shares of the heat and of the medians.", "An element's sites are numbered in the order in which the structure lists them.", "The heat capacity and the diffusivity too are the vibrations' alone.", "Wavevectors q are in the reciprocal axes of the conventional cell.", "The remaining notes are on the crystal's structure and ground state.", "In our tests on oxides, the gap in r²SCAN with a U missed measured ones by 0.5 eV on average, and was about as often too wide as too narrow.", "r²SCAN+U can choose the wrong magnetic order, or give one to a crystal that really has none."], "caution": "Some of these results are doubtful; see the notes after them.", "structure": {"cell": {"a": 10.092, "b": 5.678, "c": 4.829, "beta": 107.95}, "sites": [["Mg", "4i", 0.279, 0, 0.8577], ["Mn", "2a", 0, 0, 0], ["Mn", "4h", 0, 0.2604, 0.5], ["O", "4i", 0.1036, 0, 0.4016], ["O", "4i", 0.3932, 0, 0.5777], ["O", "8j", 0.1133, 0.2268, 0.8921]], "relaxed_in": "r²SCAN+U (U = 1.7 eV on Mn)", "starting_structure": "a calculated one from the Materials Project"}, "values": {"conductivity_W_per_m_K": 8.3, "conductivity_by_axis_W_per_m_K": {"a": 6.1, "b": 9.2, "c": 10}, "principal_conductivities_W_per_m_K": [5.4, 9.2, 10], "isotopically_pure_conductivity_W_per_m_K": 8.4, "conductivity_in_100_nm_grains_W_per_m_K": 6.3, "conductivity_by_axis_within_one_100_nm_grain_W_per_m_K": {"a": 4.5, "b": 7.1, "c": 7.8}, "frequency_below_which_heat_is_carried_in_100_nm_grains_cm-1": {"50%": 119, "90%": 281}, "percent_of_heat_by_the_lowest_three_branches_in_100_nm_grains": 76, "lattice_thermal_diffusivity_mm2_per_s": 2.2, "isochoric_heat_capacity_MJ_per_m3_K": 3.71, "heat_carriers": {"median_free_path_nm": 20, "median_speed_km_per_s": 4.7, "median_lifetime_ps": 3.9, "percent_of_heat_capacity_that_carries_half_the_heat": 0.96}, "frequency_below_which_heat_is_carried_cm-1": {"50%": 97, "90%": 240}, "percent_of_heat_by_frequency_cm-1": {"0 to 50": 11, "50 to 100": 40, "100 to 150": 23, "150 to 200": 11, "200 to 250": 6, "250 to 300": 2, "300 to 350": 1, "350 to 400": 1, "over 400": 4}, "percent_of_heat_by_branch": {"1": 18, "2": 38, "3": 26, "4": 4, "5": 1, "6": 2, "7 to 39": 11}, "modes_that_carry_the_most_heat": [{"branch": 3, "at": "q = (1/5, 0, 0)", "equivalent_wavevectors": 2, "frequency_cm-1": 55, "speed_km_per_s": 7.8, "lifetime_ps": 20, "percent_of_heat": 2.5}, {"branch": 3, "at": "q = (0, 1/7, 0)", "equivalent_wavevectors": 2, "frequency_cm-1": 71, "speed_km_per_s": 8.3, "lifetime_ps": 12, "percent_of_heat": 2.4}, {"branch": 3, "at": "q = (0, 0, 1/9)", "equivalent_wavevectors": 2, "frequency_cm-1": 63, "speed_km_per_s": 8.4, "lifetime_ps": 14, "percent_of_heat": 2.4}, {"branch": 2, "at": "q = (1/5, 1/7, 0)", "equivalent_wavevectors": 4, "frequency_cm-1": 53, "speed_km_per_s": 5.3, "lifetime_ps": 20, "percent_of_heat": 2.3}, {"branch": 2, "at": "q = (0, 1/7, 1/9)", "equivalent_wavevectors": 4, "frequency_cm-1": 56, "speed_km_per_s": 4.8, "lifetime_ps": 23, "percent_of_heat": 2.3}, {"branch": 2, "at": "q = (1/5, 0, −1/9)", "equivalent_wavevectors": 2, "frequency_cm-1": 38, "speed_km_per_s": 4.6, "lifetime_ps": 41, "percent_of_heat": 2.1}, {"branch": 3, "at": "q = (1/5, 1/7, −1/9)", "equivalent_wavevectors": 4, "frequency_cm-1": 98, "speed_km_per_s": 8.0, "lifetime_ps": 7.6, "percent_of_heat": 2.0}, {"branch": 2, "at": "q = (0, 1/7, 0)", "equivalent_wavevectors": 2, "frequency_cm-1": 42, "speed_km_per_s": 4.9, "lifetime_ps": 29, "percent_of_heat": 2.0}], "heat_capacity_weighted_anharmonic_linewidth_percent_of_frequency": 2.4, "cubic_forces_at_classical_thermal_displacements_percent_of_harmonic": 19, "four_phonon_percent_of_heat_carrying_phonons_scattering": 10, "tunnelling_percent_of_conductivity": 8}, "ground_state": {"method": "r²SCAN+U", "program": "dft", "energy_above_hull_meV_per_atom": 6, "magnetic_order": "antiferromagnetic"}, "notes_on_the_results": {"notes": ["The direction of the lowest principal value lies 4° from the normal to b and c.", "The forces are those of the antiferromagnetic state that was calculated, at 0 K. Its spins then have less symmetry than the crystal, so the fit averages the force constants over their domains, and misses the harmonic forces by 0.5%. Heat that the spins carry is left out, and so is their scattering of phonons. That scattering would lower the lattice's part, above all where the spins are disordered. In our test at 300 K, MnF₂, MnO and MnTe, and NiO and Fe₂O₃ with a U, came out at 0.7 to 1.4 times their measured conductivities, but Cr₂O₃ at 3.4 times.", "The conductivity would be 12% higher without four-phonon scattering, and 2% lower in the relaxation-time approximation.", "Our own correction for the longest sound waves, which phono3py's mesh samples poorly, gives 12% of the conductivity.", "The grains' walls are taken to scatter every phonon. The conductivity in grains includes 0.69 W/(m K) of tunnelling, which was calculated again with the walls' scattering added to the modes' widths. The values by axis within one grain include tunnelling.", "Tunnelling isn't calculated again for the mean values without four-phonon scattering and with one isotope of each element, but is held at 0.68 W/(m K).", "By the fitted force constants, the lowest optical mode at Γ is 230 cm⁻¹, with 61% of its kinetic energy on Mn (61% on Mn2), 20% on Mg and 19% on O (11% on O3); and the lowest mode of the waves that double the cell, at the zone-boundary point q = (1, 0, 0), is 15 cm⁻¹, moving the atoms mostly along c, with 51% of its kinetic energy on Mn (35% on Mn2 and 16% on Mn1) and 40% on O (18% on O3 and 13% on O1). Under 40 cm⁻¹ the fit can be off by tens of cm⁻¹, and can hide a weak instability. A mode can be low because its atoms are heavy, so these shares needn't show which atom is held most loosely.", "In its harmonic spectrum, by frozen waves, a mode at Γ or on the zone's boundary is too soft, beside the calculation's noise, to be sure of its frequency or that it's real.", "The remaining notes are on the crystal's structure and ground state.", "The crystal lies 6 meV per atom above another structure of this formula, one built by analogy with a form of Ca₂Pt₃O₈, in space group R-3m."]}, "run_times": {"this_property": ["Drawing of randomly displaced supercells: 3 s on 4 vCPUs (AMD EPYC).", "r²SCAN+U single point, 58 runs (spin-polarised): from 9 s (78 atoms, 4 k-points) to 85 s (130 atoms, 8 k-points) on 16 vCPUs (AMD EPYC), summing to 33 min.", "PBEsol+U single point (26 atoms, 32 k-points, spin-polarised): 22 s on 4 vCPUs (AMD EPYC).", "PBEsol+U single point (26 atoms, 160 k-points, spin-polarised): 29 s on 16 vCPUs (AMD EPYC).", "PBEsol+U relaxation (26 atoms, 32 k-points, spin-polarised, 6 steps): 11 s on 16 vCPUs (AMD EPYC).", "PBEsol+U single point with band energies, 3 runs (26 atoms, 160 k-points, spin-polarised): from 19 s (bands at 15 k-points) to 41 s (bands at 142 k-points) on 16 vCPUs (AMD EPYC), summing to 87 s.", "PBEsol+U DFPT permittivity and Born charges with their ground state (26 atoms, 60 k-points, further k-points of its own for the field's response, spin-polarised): 1.9 min on 16 vCPUs (AMD EPYC).", "phono3py and FourPhonon, phonon Boltzmann transport with three-phonon scattering and randomly sampled four-phonon processes, after a fit of force constants to given forces (13 atoms, 630 three-phonon q-points): 7.1 min on 16 vCPUs (Intel Xeon).", "Together these used 12 vCPU-hours."]}}